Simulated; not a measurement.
{"formula": "ZnAlCrS4", "space_group": "Imma", "property": "lattice thermal conductivity", "of": {"temperature_K": 600}, "method": {"name": "the phonons' Boltzmann equation with three-phonon, four-phonon and isotope scattering but none by spins, and wave-like tunnelling between branches, on forces from r²SCAN", "program": "The DFT code, phono3py 4.13 and FourPhonon 1.3, with our own scripts for the force constants", "known_error": "In our test of r²SCAN near 300 K on 44 crystals that are bonded in three dimensions, it lay typically 13% above single crystals' measured values and 50% above polycrystals', and one in ten was off by a factor of 2. None of those was a metal or a magnet, or held hydrogen."}, "notes": ["The crystal is taken as perfectly ordered, and any mixing of its elements on one kind of site, as in a solid solution, would usually lower the conductivity, and greatly if their masses differ widely.", "The conductivity is a mean over directions, for the perfect lattice as it is at 0 K, whether or not that survives to this temperature.", "The force constants were fitted to the forces in 50 randomly displaced supercells, with Born charges found by perturbation theory with PBEsol+U, on the crystal as relaxed in that, with a U of 2.8 eV on Cr.", "The forces are those of the antiferromagnetic state that was calculated, at 0 K. Heat that the spins carry is left out, and so is their scattering of phonons. That scattering would lower the lattice's part, above all where the spins are disordered. In our test at 300 K, MnF₂, MnO and MnTe, and NiO and Fe₂O₃ with a U, came out at 0.7 to 1.4 times their measured conductivities, but Cr₂O₃ at 3.4 times.", "The strongest bonds set the cubic forces' share, which says little of a loosely held atom.", "The carriers' medians are weighted by the heat that each mode carries, and that of the free path needn't be the product of the other two. These medians follow whichever modes still carry the heat, so more scattering can raise them.", "Branches are counted from the lowest at each wavevector.", "The phonons' mesh has 490 wavevectors, and a listed mode's share of the heat is that of all its equivalent wavevectors together. The modes nearest Γ also stand for the longer waves that the mesh misses, so their shares, and those of the lowest frequencies, depend on the mesh.", "Tunnelling between branches is in the conductivity, and is left out of the shares of the heat and of the medians.", "An element's sites are numbered in the order in which the structure lists them.", "The heat capacity and the diffusivity too are the vibrations' alone.", "Wavevectors q are in the reciprocal axes of the conventional cell.", "The remaining notes are on the crystal's structure and ground state.", "r²SCAN can choose the wrong magnetic order, or give one to a crystal that really has none."], "caution": "The crystal's structure or ground state is in some doubt; see the notes after the results.", "values": {"conductivity_W_per_m_K": 7.4, "conductivity_by_axis_W_per_m_K": {"a": 7.0, "b": 7.9, "c": 7.3}, "isotopically_pure_conductivity_W_per_m_K": 7.5, "conductivity_in_100_nm_grains_W_per_m_K": 4.2, "conductivity_by_axis_within_one_100_nm_grain_W_per_m_K": {"a": 4.1, "b": 4.4, "c": 4.0}, "frequency_below_which_heat_is_carried_in_100_nm_grains_cm-1": {"50%": 79, "90%": 193}, "percent_of_heat_by_the_lowest_three_branches_in_100_nm_grains": 73, "lattice_thermal_diffusivity_mm2_per_s": 3.3, "isochoric_heat_capacity_MJ_per_m3_K": 2.23, "heat_carriers": {"median_free_path_nm": 74, "median_speed_km_per_s": 3.6, "median_lifetime_ps": 19, "percent_of_heat_capacity_that_carries_half_the_heat": 0.45}, "frequency_below_which_heat_is_carried_cm-1": {"50%": 60, "90%": 163}, "percent_of_heat_by_frequency_cm-1": {"0 to 50": 40, "50 to 75": 24, "75 to 100": 17, "100 to 125": 6, "125 to 150": 2, "150 to 175": 5, "175 to 200": 2, "200 to 225": 1, "over 225": 4}, "percent_of_heat_by_branch": {"1": 24, "2": 38, "3": 23, "4": 1, "5": 1, "6": 0, "7 to 42": 14}, "modes_that_carry_the_most_heat": [{"branch": 2, "at": "q = (0, 1/7, 0)", "equivalent_wavevectors": 2, "frequency_cm-1": 28, "speed_km_per_s": 4.1, "lifetime_ps": 140, "percent_of_heat": 4.0}, {"branch": 1, "at": "q = (0, 0, 1/5)", "equivalent_wavevectors": 2, "frequency_cm-1": 27, "speed_km_per_s": 4.0, "lifetime_ps": 130, "percent_of_heat": 3.6}, {"branch": 2, "at": "q = (1/7, 0, 0)", "equivalent_wavevectors": 2, "frequency_cm-1": 28, "speed_km_per_s": 4.1, "lifetime_ps": 120, "percent_of_heat": 3.5}, {"branch": 3, "at": "q = (0, 1/7, 0)", "equivalent_wavevectors": 2, "frequency_cm-1": 46, "speed_km_per_s": 6.6, "lifetime_ps": 43, "percent_of_heat": 3.4}, {"branch": 2, "at": "q = (0, 0, 1/5)", "equivalent_wavevectors": 2, "frequency_cm-1": 28, "speed_km_per_s": 4.1, "lifetime_ps": 110, "percent_of_heat": 3.3}, {"branch": 2, "at": "q = (1/7, 1/7, 1/5)", "equivalent_wavevectors": 8, "frequency_cm-1": 47, "speed_km_per_s": 3.9, "lifetime_ps": 36, "percent_of_heat": 3.0}, {"branch": 2, "at": "q = (1/7, 1/7, 0)", "equivalent_wavevectors": 4, "frequency_cm-1": 39, "speed_km_per_s": 3.9, "lifetime_ps": 64, "percent_of_heat": 3.0}, {"branch": 3, "at": "q = (0, 1/7, 1/5)", "equivalent_wavevectors": 4, "frequency_cm-1": 65, "speed_km_per_s": 6.6, "lifetime_ps": 20, "percent_of_heat": 2.6}], "heat_capacity_weighted_anharmonic_linewidth_percent_of_frequency": 2.0, "cubic_forces_at_classical_thermal_displacements_percent_of_harmonic": 24, "four_phonon_percent_of_heat_carrying_phonons_scattering": 9, "tunnelling_percent_of_conductivity": 5}, "structure": {"cell": {"a": 7.068, "b": 7.078, "c": 10.013}, "sites": [["Zn", "4e", 0, 0.25, 0.6262], ["Al", "4c", 0.25, 0.25, 0.25], ["Cr", "4a", 0, 0, 0], ["S", "8h", 0, 0.0191, 0.2406], ["S", "8i", 0.2317, 0.25, 0.0099]], "relaxed_in": "r²SCAN", "starting_structure": "a calculated one from the Materials Project"}, "ground_state": {"method": "r²SCAN", "program": "dft", "energy_above_hull_meV_per_atom": 0, "magnetic_order": "antiferromagnetic"}, "notes_on_the_results": {"notes": ["The conductivity would be 9% higher without four-phonon scattering, and unchanged in the relaxation-time approximation.", "Our own correction for the longest sound waves, which phono3py's mesh samples poorly, gives 17% of the conductivity.", "The grains' walls are taken to scatter every phonon. The conductivity in grains includes 0.36 W/(m K) of tunnelling, which was calculated again with the walls' scattering added to the modes' widths. The values by axis within one grain include tunnelling.", "Tunnelling isn't calculated again for the mean values without four-phonon scattering and with one isotope of each element, but is held at 0.36 W/(m K).", "By the fitted force constants, the lowest optical mode at Γ is 123 cm⁻¹, moving the atoms mostly along b, with 49% of its kinetic energy on Zn, 25% on S (17% on S2) and 25% on Cr; and the lowest mode of the waves that double the cell, at q = (1/2, 0, 1/2), is 77 cm⁻¹, moving the atoms mostly along b, with 44% of its kinetic energy on S (26% on S2 and 18% on S1), 25% on Cr and 23% on Zn. A mode can be low because its atoms are heavy, so these shares needn't show which atom is held most loosely.", "A separate calculation of its harmonic spectrum, by frozen waves, found no imaginary mode at its own wavevectors.", "The remaining notes are on the crystal's structure and ground state.", "Without a U, the gap in r²SCAN of a compound with moments on an open d shell can be several times too narrow."]}, "run_times": {"this_property": ["Drawing of randomly displaced supercells: 3 s on 4 vCPUs (AMD EPYC).", "r²SCAN single point, 54 runs (spin-polarised): from 25 s (84 atoms, 4 k-points) to 3.0 min (140 atoms, 12 k-points) on 16 vCPUs (AMD EPYC), summing to 49 min.", "PBEsol+U single point (28 atoms, 24 k-points, spin-polarised): 19 s on 4 vCPUs (AMD EPYC).", "PBEsol+U single point (28 atoms, 90 k-points, spin-polarised): 13 s on 16 vCPUs (AMD EPYC).", "PBEsol+U relaxation (28 atoms, 24 k-points, spin-polarised, 5 steps): 13 s on 16 vCPUs (AMD EPYC).", "PBEsol+U single point with band energies, 3 runs (28 atoms, 90 k-points, spin-polarised): from 19 s (bands at 18 k-points) to 34 s (bands at 58 k-points) on 16 vCPUs (AMD EPYC), summing to 72 s.", "PBEsol+U DFPT permittivity and Born charges with their ground state (28 atoms, 36 k-points, further k-points of its own for the field's response, spin-polarised): 98 s on 16 vCPUs (AMD EPYC).", "phono3py and FourPhonon, phonon Boltzmann transport with three-phonon scattering and randomly sampled four-phonon processes, after a fit of force constants to given forces (14 atoms, 490 three-phonon q-points): 4.0 min on 16 vCPUs (AMD EPYC).", "Together these used 15 vCPU-hours."]}}